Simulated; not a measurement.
{"formula": "LaCeGe4", "space_group": "I-4m2", "property": "orbital make-up of the electronic states", "method": {"name": "r²SCAN, with Löwdin's projections of the states", "program": "our DFT code", "known_error": "In our tests on 61 crystals, our DFT code and VASP agreed within 0.05 eV on a centre and 1 point on a share nine times in ten, but another choice of orbitals often changes a share by 10 to 60% of itself, and typically moves a centre by 0.1 eV, or by 0.3 for an early metal's d and 0.7 for a metal's p."}, "notes": ["Our DFT code projects the states on free atoms' orbitals, made orthogonal by Löwdin's method, and our own script averages over energy, so counts and shares are approximate.", "A shell's centre is the mean energy of the middle 80% of its filled states, over all its element's atoms, and its marks are the means around their 10% and 90% points. Its count includes its share of the bonds, so a formally empty shell has one too.", "Energies are from the Fermi level, and states are counted down to −12 eV, or −17 for La 5d, Ce 5d, Ge 4s and Ge 4p. A shell may have gaps between its marks, so its centre is a mean and needn't be a level. Weight in a distant band can pull a mark far out, and the centre too.", "Densities of states are of both spins, and are converged to about 5%, except beside narrow peaks and in dips. Those at the Fermi level are averaged over about 0.1 eV, so beside a steep edge they take in its tail.", "The rest of the states lies in shells that aren't named, such as most elements' outer s, or in no orbital, as between the atoms. Most metals' empty p shells aren't projected on, so their neighbours' counts and shares take in part of that weight.", "The d shells of La and Ce are wide enough to take in part of the neighbours' states, so their weight in the filled states and at the Fermi level can be too high.", "The f shell of La is empty in the free atom, so its count is mixed in from other states, and its weight in the filled states and at the Fermi level depends much on the projection.", "These states are calculated without spin–orbit coupling, which would split Ce 4f.", "The remaining notes are on the crystal's structure and ground state.", "r²SCAN leaves the 4f electron of trivalent Ce at the Fermi level, which can make an insulator a metal. A partly filled 4f shell has several states in r²SCAN, and a calculation can end in one that is up to 0.1 eV per atom above the lowest.", "r²SCAN can give a metal moments that are too large, or that the real one lacks, and can choose the wrong order."], "caution": "The crystal's structure or ground state is in some doubt; see the notes after the results.", "values": {"filled_shells": {"La 5d": {"electrons_per_atom": 2.1, "centre_eV": -2.56, "lower_mark_eV": -8.6, "upper_mark_eV": -0.5}, "La 4f": {"electrons_per_atom": 0.2, "centre_eV": -1.61, "lower_mark_eV": -5.7, "upper_mark_eV": -0.2}, "Ce 5d": {"electrons_per_atom": 2.1, "centre_eV": -2.52, "lower_mark_eV": -8.6, "upper_mark_eV": -0.5}, "Ce 4f": {"electrons_per_atom": 1.2, "centre_eV": -0.62, "lower_mark_eV": -1.6, "upper_mark_eV": -0.3}, "Ge 4s": {"electrons_per_atom": 1.4, "centre_eV": -8.7, "lower_mark_eV": -11.3, "upper_mark_eV": -2.3}, "Ge 4p": {"electrons_per_atom": 2.7, "centre_eV": -3.41, "lower_mark_eV": -8.2, "upper_mark_eV": -1.1}}, "states_at_the_fermi_level_per_eV_per_atom": 0.44, "mean_states_per_eV_per_atom_in_ranges_from_the_fermi_level": {"−1.5 to 0 eV": 0.51, "−0.3 to 0 eV": 0.37, "0 to 0.3 eV": 0.78, "0 to 1.5 eV": 1.72}, "shares_at_the_fermi_level_percent": {"Ge 4p": 30, "Ce 4f": 25, "Ce 5d": 16, "La 5d": 15, "Ge 4s": 8, "La 4f": 4, "the rest": 3}, "states_at_the_fermi_level_per_eV_per_atom_of_its_element": {"La 5d": 0.39, "La 4f": 0.11, "Ce 5d": 0.42, "Ce 4f": 0.65, "Ge 4s": 0.053, "Ge 4p": 0.2}}, "structure": {"cell": {"a": 4.268, "c": 15.581}, "sites": [["La", "2a", 0, 0, 0], ["Ce", "2c", 0, 0.5, 0.25], ["Ge", "4e", 0, 0, 0.4165], ["Ge", "4f", 0, 0.5, 0.6696]], "relaxed_in": "r²SCAN", "starting_structure": "a calculated one from the Open Quantum Materials Database"}, "ground_state": {"method": "r²SCAN", "program": "our DFT code", "energy_above_hull_meV_per_atom": 26, "magnetic_order": "antiferromagnetic", "kind_of_order_is_decided_in_this_method": false}, "notes_on_the_results": {"notes": ["Within 1.5 eV of the Fermi level the density of states, per eV and atom and averaged over about 0.1 eV, is highest (4.02) at +1.30 eV. It stays above half of that from +1.12 to +1.48 eV. Within 1.5 eV of the Fermi level it is lowest (0.36) at −0.15 eV.", "The remaining notes are on the crystal's structure and ground state.", "The magnetic order is undecided, since the lowest states are too close to rank with confidence."]}, "run_times": {"this_property": ["Our DFT code, r²SCAN single point with density of states (12 atoms, 294 k-points, 1,584-point k-mesh for the density of states, spin-polarised): 4.7 min on 16 vCPUs (Intel Xeon)."]}}